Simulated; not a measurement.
{"formula": "Bi2MgMnO6", "space_group": "P2_1/c", "property": "band gap", "method": {"name": "HSE06, without phonons or spin–orbit coupling, but for the values that name the coupling", "program": "dft", "known_error": "In our tests on 44 magnetic insulators of 3d metals, HSE06 missed the measured gap, mostly an edge of absorption, by 0.7 eV on average, and was usually too wide."}, "notes": ["That is with the moments along c, and is only an estimate, since a magnet's band edges may be other states in the two methods.", "Coordinates of k are in the reciprocal axes of the conventional cell.", "The remaining notes are on the crystal's structure and ground state.", "r²SCAN+U can choose the wrong magnetic order, or give one to a crystal that really has none."], "structure": {"cell": {"a": 5.365, "b": 5.633, "c": 9.407, "beta": 124.82}, "sites": [["Bi", "4e", 0.2332, 0.0549, 0.7406], ["Mg", "2a", 0, 0, 0], ["Mn", "2d", 0.5, 0, 0.5], ["O", "4e", 0.1726, 0.1884, 0.4667], ["O", "4e", 0.2567, 0.7225, 0.4515], ["O", "4e", 0.3444, 0.0298, 0.2605]], "relaxed_in": "r²SCAN+U (U = 1.7 eV on Mn)", "starting_structure": "a calculated one from the Alexandria database"}, "values": {"band_gap_eV": 2.42, "gap_type": "indirect", "valence_top_at": "zone-boundary point k = (0, 0.5, 0)", "conduction_bottom_at": "zone-boundary point k = (0.5, 0.5, −0.5)", "least_direct_gap_eV": 2.74, "least_direct_gap_at": "Γ", "band_gap_with_spin_orbit_eV": 2.32, "sizes_of_the_largest_moments_within_atomic_spheres_μB": {"Mn": 2.62}}, "ground_state": {"method": "r²SCAN+U", "program": "dft", "energy_above_hull_meV_per_atom": 18, "band_gap_eV": 1.59, "band_gap_with_spin_orbit_eV": 1.49, "magnetic_order": "antiferromagnetic"}, "notes_on_the_results": {"notes": ["The gap with spin–orbit coupling is HSE06's, less the 0.10 eV that the coupling takes from the gap in r²SCAN+U on this structure."]}, "run_times": {"this_property": ["HSE06 single point with band energies (20 atoms, 36 k-points, bands at 7 k-points, spin-polarised): 50 s on 16 vCPUs (AMD EPYC)."]}}